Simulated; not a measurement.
{"formula": "LaPtGe2", "space_group": "Immm", "property": "electric field gradients and quadrupole couplings", "method": {"name": "r²SCAN", "program": "dft", "known_error": "These runs use's own PAW data, which differ from the ground state's."}, "notes": ["The gradients are for atoms at rest. Vzz is the tensor's principal value of largest size. A coupling is the size of eQVzz/h, for the isotope's tabulated quadrupole moment Q (Stone, IAEA, INDC(NDS)-0833, 2021). A site's number counts its element's sites in the structure's order.", "Spin–orbit coupling is left out, which can move the gradients at and beside Pt. In our tests it moved some heavy elements' by next to nothing, and Bi's in Bi₂Se₃ by over half.", "We haven't compared a gradient at Pt with measurement, so the known error doesn't cover it."], "caution": "Some of these results are doubtful; see the notes after them.", "values": {"sites": {"La1": {"Vzz_1e21_V_per_m2": 5.8, "asymmetry": 0.24, "isotope": "139La", "quadrupole_coupling_size_MHz": 28.9, "highest_NQR_line_MHz": 6.16}, "La2": {"Vzz_1e21_V_per_m2": -3.81, "asymmetry": 0.27, "isotope": "139La", "quadrupole_coupling_size_MHz": 19.0, "highest_NQR_line_MHz": 4.04}, "Pt": {"Vzz_1e21_V_per_m2": 9.42, "asymmetry": 0.83, "Vzz_axis": "at 27° to its shortest bond (to Ge)"}, "Ge1": {"Vzz_1e21_V_per_m2": -9.65, "asymmetry": 0.29, "isotope": "73Ge", "quadrupole_coupling_size_MHz": 45.7, "highest_NQR_line_MHz": 7.57}, "Ge2": {"Vzz_1e21_V_per_m2": 4.8, "asymmetry": 0.26, "isotope": "73Ge", "quadrupole_coupling_size_MHz": 22.7, "highest_NQR_line_MHz": 3.77}, "Ge3": {"Vzz_1e21_V_per_m2": 9.0, "asymmetry": 0.06, "isotope": "73Ge", "quadrupole_coupling_size_MHz": 42.7, "highest_NQR_line_MHz": 7.11}}}, "structure": {"cell": {"a": 4.503, "b": 8.889, "c": 16.689}, "sites": [["La", "4g", 0, 0.2429, 0], ["La", "4i", 0, 0, 0.2039], ["Pt", "8l", 0, 0.2453, 0.3503], ["Ge", "4i", 0, 0, 0.4262], ["Ge", "4j", 0.5, 0, 0.0742], ["Ge", "8l", 0, 0.3493, 0.1979]], "relaxed_in": "r²SCAN", "starting_structure": "a calculated one from the Alexandria database"}, "ground_state": {"method": "r²SCAN", "program": "dft", "energy_above_hull_meV_per_atom": 20, "magnetic_order": "none"}, "notes_on_the_results": {"notes": ["At Pt, a coarser mesh of k-points changes the gradient by 9%.", "By Löwdin's projections in the DFT code, Pt's d orbitals hold 8.91 electrons, and dxy + dx²−y² − (dxz + dyz)/2 − dz² is +0.06, with z along the axis of Vzz. These counts move charge from anions to cations, so they compare only between sites with like neighbours, and to about 0.03 electron. A positive imbalance makes Vzz more positive, but uneven p orbitals, which aren't counted, often outweigh it.", "The gradient at Pt is what is left of large parts that cancel.", "At La1, La2, Ge1, Ge2 and Ge3, a coarser mesh of k-points may change the gradient by up to a quarter, or by 0.04 × 10²¹ V/m² where it is small.", "Where the asymmetry is near 1, Vzz's sign and axis say little.", "The remaining notes are on the crystal's structure and ground state.", "The crystal lies 20 meV per atom above another structure of this formula, one built by analogy with a form of LaPtSi₂, in space group Cmcm."]}, "run_times": {"this_property": ["r²SCAN single point with electric field gradients (16 atoms, 648 k-points): 4.0 min on 4 vCPUs (Intel Xeon).", "r²SCAN single point with electric field gradients on a coarser k-mesh as a check (16 atoms, 288 k-points): 87 s on 4 vCPUs (Intel Xeon).", "r²SCAN single point (16 atoms, 288 k-points): 47 s on 16 vCPUs (Intel Xeon).", "Together these used 34 vCPU-minutes."]}}